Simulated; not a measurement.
{"formula": "Zr3Fe8Ir", "space_group": "R3m", "property": "electric field gradients and quadrupole couplings", "method": {"name": "r²SCAN", "program": "dft", "known_error": "These runs use the DFT code's usual PAW data, as the ground state did."}, "notes": ["The gradients are for atoms at rest. Vzz is the tensor's principal value of largest size. A coupling is the size of eQVzz/h, for the isotope's tabulated quadrupole moment Q (Stone, IAEA, INDC(NDS)-0833, 2021). A site's number counts its element's sites in the structure's order.", "Spin–orbit coupling is left out, which can move the gradients at and beside Ir. In our tests it moved some heavy elements' by next to nothing, and Bi's in Bi₂Se₃ by over half.", "The gradients are those of the magnetic state, whose order, uneven filling of the orbitals or slight distortion can give a site a gradient or an asymmetry that the structure's symmetry forbids. Where it makes a site's atoms differ, the largest is given. An NQR line leaves out the hyperfine field of that order, which would split it.", "The remaining notes are on the crystal's structure and ground state.", "r²SCAN puts the magnetic metals Cr, Fe and Co too low in energy beside many of their compounds, so one that has been made can seem unstable, most of all where that element is among its competing phases.", "The magnetic orders were compared without spin–orbit coupling, which is strong on Ir, and can change which is lowest.", "r²SCAN can give a metal moments that are too large, or that the real one lacks, and can choose the wrong order."], "caution": "Some of these results are doubtful; see the notes after them.", "structure": {"cell": {"a": 4.944, "c": 24.284}, "sites": [["Zr", "3a", 0, 0, 0], ["Zr", "3a", 0, 0, 0.1285], ["Zr", "3a", 0, 0, 0.5102], ["Fe", "3a", 0, 0, 0.3167], ["Fe", "3a", 0, 0, 0.8168], ["Fe", "9b", 0.1669, 0.8331, 0.3994], ["Fe", "9b", 0.1673, 0.8327, 0.901], ["Ir", "3a", 0, 0, 0.6309]], "relaxed_in": "r²SCAN", "starting_structure": "a calculated one from the Alexandria database"}, "values": {"sites": {"Zr1": {"Vzz_1e21_V_per_m2": 2.73, "asymmetry": 0.0, "isotope": "91Zr", "quadrupole_coupling_size_MHz": 11.6, "highest_NQR_line_MHz": 3.49}, "Zr2": {"Vzz_1e21_V_per_m2": 0.51, "asymmetry": 0.0, "isotope": "91Zr", "quadrupole_coupling_size_MHz": 2.17, "highest_NQR_line_MHz": 0.652}, "Zr3": {"Vzz_1e21_V_per_m2": -2.08, "asymmetry": 0.0, "isotope": "91Zr", "quadrupole_coupling_size_MHz": 8.85, "highest_NQR_line_MHz": 2.66}, "Fe1": {"Vzz_1e21_V_per_m2": -6.59, "asymmetry": 0.0}, "Fe2": {"Vzz_1e21_V_per_m2": -5.61, "asymmetry": 0.0}, "Fe3": {"Vzz_1e21_V_per_m2": -6.53, "asymmetry": 0.1}, "Fe4": {"Vzz_1e21_V_per_m2": -5.88, "asymmetry": 0.03}, "Ir": {"Vzz_1e21_V_per_m2": -0.77, "asymmetry": 0.0, "Vzz_axis": "along c (towards a neighbouring Zr)", "isotope": "191Ir", "quadrupole_coupling_size_MHz": 15.2, "highest_NQR_line_MHz": 7.6}}}, "ground_state": {"method": "r²SCAN", "program": "dft", "energy_above_hull_meV_per_atom": 57, "magnetic_order": "ferrimagnetic"}, "notes_on_the_results": {"notes": ["At Ir, a coarser mesh of k-points changes the gradient by 14%.", "By Löwdin's projections in the DFT code, Ir's d orbitals hold 8.04 electrons, and dxy + dx²−y² − (dxz + dyz)/2 − dz² is −0.01, with z along the axis of Vzz. These counts move charge from anions to cations, so they compare only between sites with like neighbours, and to about 0.03 electron. A positive imbalance makes Vzz more positive, but uneven p orbitals, which aren't counted, often outweigh it.", "The gradient at Ir is less sure than the known error says.", "At Zr1, Zr2, Zr3, Fe1, Fe2, Fe3 and Fe4, a coarser mesh of k-points may change the gradient by up to a quarter, or by 0.04 × 10²¹ V/m² where it is small."]}, "run_times": {"this_property": ["r²SCAN single point with electric field gradients (12 atoms, 1,323 k-points, spin-polarised): 86 s on 16 vCPUs (Intel Xeon).", "r²SCAN single point with electric field gradients on a coarser k-mesh as a check (12 atoms, 500 k-points, spin-polarised): 3.4 min on 4 vCPUs (Intel Xeon).", "r²SCAN single point (12 atoms, 500 k-points, spin-polarised): 47 s on 16 vCPUs (Intel Xeon).", "Together these used 49 vCPU-minutes."]}}